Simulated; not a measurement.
{"formula": "Hg2CdTe3", "space_group": "Cc", "property": "Raman spectrum", "method": {"name": "harmonic modes at Γ, from force constants by displacements in r²SCAN+rVV10, and Born charges and Raman tensors by perturbation theory in r²SCAN, with Placzek's formula for a powder's areas at 532 nm and 300 K, off resonance", "program": "The DFT code, with our own scripts for the modes, their symmetries and their areas", "known_error": "In our tests on 40 insulators, half of 110 measured Raman lines were met within 1.4%, and nine in ten within 7%."}, "notes": ["Those differ slightly, which adds to the error of any difference between the runs, and can by itself fail a check.", "Strongest means of largest area. Widths aren't calculated, and a narrow line may stand taller.", "Only a few kinds of bond are examined in naming a mode's motion, so it may also stretch others.", "Polar modes are given at their transverse frequencies, with only the Raman area that is scattered within about 15 cm⁻¹ of those. Their longitudinal and oblique waves scatter at other frequencies, and are left out of the lines, the total and the shares.", "Stability away from Γ wasn't calculated."], "caution": "Some of these results are doubtful; see the notes after them.", "values": {"lines_allowed_by_symmetry": 33, "strongest_line_cm-1": null, "strongest_line_percent_of_area": null, "strongest_line_efficiency_1e-9_per_cm_per_sr": null, "total_efficiency_1e-9_per_cm_per_sr": null, "lines": [{"frequency_cm-1": 17, "symmetry": "A″", "area_percent_of_strongest": null, "kinetic_energy_and_motion": "Hg 69%, Te 28%"}, {"frequency_cm-1": 18, "symmetry": "A′", "area_percent_of_strongest": null, "kinetic_energy_and_motion": "Hg 64%, Te 30%"}, {"frequency_cm-1": 20, "symmetry": "A′", "area_percent_of_strongest": null, "kinetic_energy_and_motion": "Hg 72%, Te 24%"}, {"frequency_cm-1": 23, "symmetry": "A″", "area_percent_of_strongest": null, "kinetic_energy_and_motion": "Hg 71%, Te 23%"}, {"frequency_cm-1": 25, "symmetry": "A″", "area_percent_of_strongest": null, "kinetic_energy_and_motion": "Hg 53%, Te 28%, Cd 19%"}, {"frequency_cm-1": 28, "symmetry": "A′", "area_percent_of_strongest": null, "kinetic_energy_and_motion": "Hg 51%, Te 27%, Cd 21%"}, {"frequency_cm-1": 31, "symmetry": "A′", "area_percent_of_strongest": null, "kinetic_energy_and_motion": "Hg 60%, Te 23%, Cd 17%"}, {"frequency_cm-1": 32, "symmetry": "A″", "area_percent_of_strongest": null, "kinetic_energy_and_motion": "Hg 52%, Te 25%, Cd 23%"}, {"frequency_cm-1": 35, "symmetry": "A″", "area_percent_of_strongest": null, "kinetic_energy_and_motion": "Hg 42%, Cd 30%, Te 28%"}, {"frequency_cm-1": 38, "symmetry": "A′", "area_percent_of_strongest": null, "kinetic_energy_and_motion": "Cd 41%, Te 31%, Hg 28%"}, {"frequency_cm-1": 84, "symmetry": "A″", "area_percent_of_strongest": null, "kinetic_energy_and_motion": "Hg 75%"}, {"frequency_cm-1": 88, "symmetry": "A′", "area_percent_of_strongest": null, "kinetic_energy_and_motion": "Hg 67%, Cd 18%"}, {"frequency_cm-1": 88, "symmetry": "A″", "area_percent_of_strongest": null, "kinetic_energy_and_motion": "Hg 63%, Cd 22%, Te 16%"}, {"frequency_cm-1": 91, "symmetry": "A′", "area_percent_of_strongest": null, "kinetic_energy_and_motion": "Hg 56%, Cd 27%, Te 18%"}, {"frequency_cm-1": 96, "symmetry": "A″", "area_percent_of_strongest": null, "kinetic_energy_and_motion": "Cd 38%, Hg 36%, Te 26%"}, {"frequency_cm-1": 115, "symmetry": "A′", "area_percent_of_strongest": null, "kinetic_energy_and_motion": "Te 64%, Hg 28%; stretches Hg–Te"}, {"frequency_cm-1": 116, "symmetry": "A″", "area_percent_of_strongest": null, "kinetic_energy_and_motion": "Te 70%, Hg 21%; stretches Hg–Te"}, {"frequency_cm-1": 118, "symmetry": "A′", "area_percent_of_strongest": null, "kinetic_energy_and_motion": "Te 64%, Hg 21%; stretches Hg–Te"}, {"frequency_cm-1": 123, "symmetry": "A′", "area_percent_of_strongest": null, "kinetic_energy_and_motion": "Te 86%; stretches Hg–Te"}, {"frequency_cm-1": 124, "symmetry": "A″", "area_percent_of_strongest": null, "kinetic_energy_and_motion": "Te 87%; stretches Hg–Te"}, {"frequency_cm-1": 125, "symmetry": "A′", "area_percent_of_strongest": null, "kinetic_energy_and_motion": "Te 90%; stretches Hg–Te"}, {"frequency_cm-1": 126, "symmetry": "A″", "area_percent_of_strongest": null, "kinetic_energy_and_motion": "Te 81%; stretches Hg–Te"}, {"frequency_cm-1": 129, "symmetry": "A″", "area_percent_of_strongest": null, "kinetic_energy_and_motion": "Te 78%"}, {"frequency_cm-1": 130, "symmetry": "A′", "area_percent_of_strongest": null, "kinetic_energy_and_motion": "Te 76%, Hg 17%; stretches Hg–Te"}, {"frequency_cm-1": 131, "symmetry": "A′", "area_percent_of_strongest": null, "kinetic_energy_and_motion": "Te 71%, Hg 16%; stretches Hg–Te"}, {"frequency_cm-1": 134, "symmetry": "A″", "area_percent_of_strongest": null, "kinetic_energy_and_motion": "Te 74%, Hg 17%; stretches Hg–Te"}, {"frequency_cm-1": 137, "symmetry": "A″", "area_percent_of_strongest": null, "kinetic_energy_and_motion": "Te 86%; stretches Hg–Te"}, {"frequency_cm-1": 144, "symmetry": "A′", "area_percent_of_strongest": null, "kinetic_energy_and_motion": "Te 61%, Cd 35%; stretches Cd–Te"}, {"frequency_cm-1": 145, "symmetry": "A″", "area_percent_of_strongest": null, "kinetic_energy_and_motion": "Te 62%, Cd 37%; stretches Cd–Te"}, {"frequency_cm-1": 150, "symmetry": "A″", "area_percent_of_strongest": null, "kinetic_energy_and_motion": "Te 67%, Cd 28%; stretches Cd–Te"}, {"frequency_cm-1": 150, "symmetry": "A′", "area_percent_of_strongest": null, "kinetic_energy_and_motion": "Te 68%, Cd 28%; stretches Cd–Te"}, {"frequency_cm-1": 152, "symmetry": "A″", "area_percent_of_strongest": null, "kinetic_energy_and_motion": "Te 66%, Cd 30%; stretches Cd–Te"}, {"frequency_cm-1": 152, "symmetry": "A′", "area_percent_of_strongest": null, "kinetic_energy_and_motion": "Te 65%, Cd 32%; stretches Cd–Te"}], "optical_modes_by_where_symmetry_allows_them": {"Raman and infrared": "16A′ + 17A″"}, "mean_electronic_permittivity": null}, "structure": {"cell": {"a": 7.987, "b": 13.836, "c": 7.992, "beta": 109.48}, "sites": [["Hg", "4a", 0, 0.0832, 0], ["Hg", "4a", 0.0005, 0.25, 0.5005], ["Cd", "4a", -0.0003, 0.4166, 0.9997], ["Te", "4a", 0.3745, 0.4165, 0.1249], ["Te", "4a", 0.3755, 0.0829, 0.1256], ["Te", "4a", 0.3757, 0.2498, 0.6253]], "relaxed_in": "r²SCAN+rVV10", "starting_structure": "a calculated one from the Alexandria database"}, "ground_state": {"method": "r²SCAN+rVV10", "program": "dft", "energy_above_hull_meV_per_atom": 4, "magnetic_order": "none"}, "notes_on_the_results": {"notes": ["In r²SCAN+rVV10 the crystal has almost no gap, so any laser would be in resonance.", "In r²SCAN+rVV10 the gap is only 0.06 eV, under our limit of 0.1 eV, below which the response to a field may not be converged.", "In r²SCAN+rVV10 the least direct gap is only 0.06 eV, under our limit of 0.7 eV, below which a response of third order depends strongly on the gap, and may not be converged. So the lines' areas, the permittivity and any longitudinal frequency are unsettled, and nothing that rests on them counts as a value.", "Its lines under 50 cm⁻¹ aren't counted among the strongest, in the shares or in the efficiencies. They lie close to the laser's own line, and their areas go nearly as the inverse square of an unsure frequency. As calculated, and in percent of the strongest line above 50 cm⁻¹, those areas are under 1 at 17, 2 at 18, 17 at 20, 30 at 23, 52 at 25, 74 at 28, 89 at 31, under 1 at 32, 22 at 35 and 10 at 38 cm⁻¹.", "By the unsettled areas, the line of largest area above 50 cm⁻¹, at 115 cm⁻¹ and of symmetry A′, has an efficiency of 10965 × 10⁻⁹ per cm and steradian, and 27% of the area of all the transverse lines above 50 cm⁻¹. Together, they have 40720 × 10⁻⁹ per cm and steradian.", "A spectrum might not resolve the strongest and the line at 116.2 cm⁻¹. As one line, they would have an efficiency of 16878 × 10⁻⁹ per cm and steradian, but only vibrations that symmetry makes equal count as one line here.", "In the vibration at 115 cm⁻¹, with the largest move of an atom taken as 0.1 Å, the first-order changes of length include −0.02 to +0.07 Å for Cd–Te (2.82 Å long) and −0.08 to +0.14 Å for Hg–Te (2.82 to 2.83 Å long).", "For the three strongest lines above 50 cm⁻¹ by the unsettled areas, the sites with at least 15% of the kinetic energy are: Te1 (32%) and Te3 (30%) in the A′ line at 115 cm⁻¹; Te3 (28%) and Te2 (27%) in the A′ line at 118 cm⁻¹; Te1 (41%) and Te3 (23%) in the A″ line at 116 cm⁻¹. An element's sites are numbered in the structure's order.", "With a least direct gap of only 0.06 eV in r²SCAN+rVV10, the Raman strengths are rough, and in our test a gap of 1.2 eV gave ZnO the wrong strongest line. They grow fast as a gap narrows, so any error in the gap shows in them, and a laser of 2.33 eV that is near the real gap, or above it, gives other strengths, by resonance.", "The lowest frequency is too near zero to tell whether the crystal would distort, since for such a vibration a real one under 20 cm⁻¹ can't be told from an imaginary one.", "Spin–orbit coupling, which this spectrum leaves out, closes the crystal's calculated gap, and if it closes the real one these values don't hold.", "The remaining notes are on the crystal's structure and ground state.", "In r²SCAN+rVV10, a gap as narrow as this crystal's is often half the real one, or less."]}, "run_times": {"this_property": ["r²SCAN+rVV10 finite-difference Γ-point phonons with their ground state (12 atoms, 240 k-points): 43 min on 16 vCPUs (AMD EPYC).", "r²SCAN+rVV10 finite-difference Γ-point phonons with their ground state (12 atoms, 96 k-points): 7.6 min on 16 vCPUs (AMD EPYC).", "r²SCAN DFPT permittivity and Born charges with their ground state (12 atoms, 96 k-points, 7×7×7 k-mesh for the density and further k-points of its own for the field's response): 5.4 min on 16 vCPUs (AMD EPYC).", "r²SCAN DFPT Raman tensors and χ⁽²⁾ with their ground state (12 atoms, 3×3×3 k-mesh, 6×6×6 k-mesh for the density and further k-points of its own for the field's response): 4.9 h on 16 vCPUs (AMD EPYC).", "Together these used 93 vCPU-hours."]}}